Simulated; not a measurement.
{"formula": "Ag3CuF6", "space_group": "P2_1/c", "property": "Bader charges", "method": {"name": "r²SCAN+U (U = 3 eV on Cu), with Bader's analysis of the density", "program": "our DFT code", "known_error": "In our tests on over 100 crystals, our DFT code's and VASP's mean charges of an element differed by 0.01 e in the median, and by about 0.3 e at most, in perchlorates, where our DFT code's match a calculation with all the electrons."}, "notes": ["Sites are numbered by element in the order of the structure's list, and are given only where an element's atoms differ by 0.05 e or more.", "A Bader charge is not an oxidation state: in a salt it's usually smaller, and in an alloy it also counts how the atoms share the space.", "Our own script averages the atoms' charges, and gives any maximum of the density on a bond between two like atoms of a non-metal or metalloid to those atoms.", "The remaining notes are on the crystal's structure and ground state.", "r²SCAN+U can choose the wrong magnetic order, or give one to a crystal that really has none.", "Where Cu is beyond divalent, the gap and the moments can be false: r²SCAN with a U gave both to LaCuO₃, whose films are paramagnetic metals (Wang et al., arXiv:2504.07369, 2025)."], "caution": "The crystal's structure or ground state is in some doubt; see the notes after the results.", "values": {"mean_charges_e": {"Ag": 0.95, "Cu": 1.44, "F": -0.72}, "charges_of_unlike_sites_e": {"Ag1": 1.2, "Ag2": 0.83}, "mean_basin_volumes_Å3": {"Ag": 17.0, "Cu": 8.6, "F": 12.4}}, "structure": {"cell": {"a": 5.77, "b": 5.932, "c": 9.708, "beta": 126.18}, "sites": [["Ag", "2a", 0, 0, 0], ["Ag", "4e", 0.2283, 0.0607, 0.7516], ["Cu", "2d", 0.5, 0, 0.5], ["F", "4e", 0.1241, 0.2006, 0.4447], ["F", "4e", 0.2914, 0.7295, 0.4427], ["F", "4e", 0.3703, 0.0412, 0.2646]], "relaxed_in": "r²SCAN+U (U = 3 eV on Cu)", "starting_structure": "a calculated one from the Open Quantum Materials Database"}, "ground_state": {"method": "r²SCAN+U", "program": "our DFT code", "energy_above_hull_meV_per_atom": 11, "magnetic_order": "antiferromagnetic"}, "notes_on_the_results": {"notes": ["The remaining notes are on the crystal's structure and ground state.", "The crystal has moments on Ag, which has no U, and in our tests on such compounds the gap in r²SCAN+U was typically a third of HSE06's."]}, "run_times": {"this_property": ["Our DFT code, r²SCAN+U single point with Bader charges (20 atoms, 150 k-points, spin-polarised): 78 s on 16 vCPUs (AMD EPYC)."]}}